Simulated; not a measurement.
{"formula": "C10H12N8S2Zn", "space_group": "C2/c", "property": "Bader charges", "method": {"name": "r²SCAN+rVV10, with Bader's analysis of the density", "program": "our DFT code", "known_error": "In our tests on over 100 crystals, our DFT code's and VASP's mean charges of an element differed by 0.01 e in the median, and by about 0.3 e at most, in perchlorates, where our DFT code's match a calculation with all the electrons."}, "notes": ["Sites are numbered by element in the order of the structure's list, and are given only where an element's atoms differ by 0.05 e or more.", "A Bader charge is not an oxidation state: in a salt it's usually smaller, and in an alloy it also counts how the atoms share the space.", "Our own script averages the atoms' charges, and gives any maximum of the density on a bond between two like atoms of a non-metal or metalloid to those atoms.", "The remaining notes are on the crystal's structure and ground state.", "The gap in r²SCAN+rVV10 is typically 20 to 30% too narrow, by our tests."], "caution": "The crystal's structure or ground state is in some doubt; see the notes after the results.", "values": {"mean_charges_e": {"Zn": 1.33, "C": 0.6, "N": -1.11, "H": 0.09, "S": 0.22}, "charges_of_unlike_sites_e": {"C1": 0.52, "C2": 1.08, "C3": 1.06, "C4": 0.34, "C5": 0.02, "N1": -1.49, "N2": -1.34, "N3": -0.89, "N4": -0.72, "H1": 0.17, "H2": 0.07, "H3": 0.07, "H4": 0.18, "H5": 0.04, "H6": 0.01}, "mean_basin_volumes_Å3": {"Zn": 11.6, "C": 9.0, "N": 15.3, "H": 6.4, "S": 33.6}}, "structure": {"cell": {"a": 14.038, "b": 5.654, "c": 19.77, "beta": 102.55}, "sites": [["Zn", "4e", 0, 0.2312, 0.25], ["C", "8f", 0.0808, 0.042, 0.6398], ["C", "8f", 0.0907, 0.4219, 0.8571], ["C", "8f", 0.1731, 0.4254, 0.7786], ["C", "8f", 0.1729, 0.0717, 0.9233], ["C", "8f", 0.24, 0.3587, 0.02], ["N", "8f", 0.0512, 0.0661, 0.1818], ["N", "8f", 0.1003, 0.4594, 0.3007], ["N", "8f", 0.1546, 0.245, 0.8676], ["N", "8f", 0.2082, 0.245, 0.8183], ["H", "8f", 0.0382, 0.4557, 0.8886], ["H", "8f", 0.1066, 0.059, 0.9435], ["H", "8f", 0.1856, 0.0965, 0.3998], ["H", "8f", 0.1998, 0.5219, 0.2335], ["H", "8f", 0.1767, 0.3287, 0.0429], ["H", "8f", 0.2234, 0.5102, 0.9849], ["S", "8f", 0.1183, 0.1972, 0.5826]], "relaxed_in": "r²SCAN+rVV10", "starting_structure": "a measured one from the Crystallography Open Database"}, "ground_state": {"method": "r²SCAN+rVV10", "program": "our DFT code", "energy_above_hull_meV_per_atom": 212, "magnetic_order": "none"}, "notes_on_the_results": {"notes": ["The basins leave out 4% of the cell, where the density is under 0.001 electrons per bohr³.", "The remaining notes are on the crystal's structure and ground state.", "Its volume ends 6% smaller and its cell's a ends 8% shorter than in the measured structure from which it began. The calculation leaves out thermal and zero-point expansion."]}, "run_times": {"this_property": ["Our DFT code, r²SCAN+rVV10 single point with Bader charges (66 atoms, 54 k-points): 53 s on 16 vCPUs (AMD EPYC)."]}}